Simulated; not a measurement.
{"formula": "Sr2BiIrO6", "space_group": "P2_1/c", "property": "plasma frequency and Fermi velocity", "method": {"name": "r²SCAN", "program": "The DFT code and BoltzTraP2 26.3.1", "known_error": "In our tests on 28 metals, its plasma frequencies missed the measured ones by 13% in the median and were mostly too high, most of all in the magnets Fe and FeSn, at 1.7 and 2.6 times the measured."}, "notes": ["BoltzTraP2 interpolated the bands from 379 irreducible k-points. The sums over the Fermi surface are at 300 K, without spin–orbit coupling. The plasma frequency is Drude's, unscreened. All electrons are taken to have one mean free path λ, which isn't calculated. Correlations that make electrons heavier are left out.", "These are the figures of the magnetic order that is given, and can change much with that order.", "The remaining notes are on the crystal's structure and ground state.", "Without a U, r²SCAN can turn an insulating oxide or halide with moments into a metal.", "The magnetic orders were compared without spin–orbit coupling, which is strong on Ir, and can change which is lowest.", "r²SCAN can give a metal moments that are too large, or that the real one lacks, and can choose the wrong order."], "caution": "Some of these results are doubtful; see the notes after them.", "structure": {"cell": {"a": 5.813, "b": 5.984, "c": 10.007, "beta": 124.82}, "sites": [["Sr", "4e", 0.2664, 0.049, 0.7507], ["Bi", "2a", 0, 0, 0], ["Ir", "2d", 0.5, 0, 0.5], ["O", "4e", 0.1802, 0.0317, 0.2744], ["O", "4e", 0.2718, 0.6913, 0.0459], ["O", "4e", 0.3683, 0.2262, 0.0547]], "relaxed_in": "r²SCAN", "starting_structure": "a calculated one from the Alexandria database"}, "values": {"plasma_frequency_eV": 1.22, "rms_fermi_velocity_1e5_m_per_s": 1.83, "resistivity_times_mean_free_path_1e-16_ohm_m2": 61.9, "lowest_plasma_frequency_eV": 1.14, "highest_plasma_frequency_eV": 1.27, "resistivity_times_mean_free_path_along_best_axis_1e-16_ohm_m2": 57.6, "resistivity_times_mean_free_path_along_worst_axis_1e-16_ohm_m2": 72.1}, "ground_state": {"method": "r²SCAN", "program": "dft", "energy_above_hull_meV_per_atom": 42, "magnetic_order": "antiferromagnetic"}, "notes_on_the_results": {"notes": ["The plasma frequency is 1.27 eV along b, 1.25 normal to the ab plane and 1.14 along a, with a root mean square of 1.22. On their own k-mesh, these sums have 0.24 states per eV and atom at the Fermi level.", "The resistivity times λ is 57.6 × 10⁻¹⁶ Ω m² along b, 58.0 at 2° from the normal to the ab plane and 72.1 at 2° from a, with a harmonic mean of 61.9.", "In this method it has few carriers, whose number rests on a slight overlap of the bands, so these figures are only rough."]}, "run_times": {"this_property": ["r²SCAN single point with band energies, 3 runs (20 atoms, 300 k-points, spin-polarised): from 82 s (bands at 122 k-points) to 88 s (bands at 379 k-points) on 16 vCPUs (AMD EPYC), summing to 4.3 min.", "BoltzTraP2, band interpolation and Boltzmann transport, 2 runs (20 atoms, 8 bands): 4 s (122 irreducible k-points) and 4 s (379 irreducible k-points) on 4 vCPUs (AMD EPYC).", "Together these used 69 vCPU-minutes."]}}